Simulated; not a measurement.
{"formula": "CaY2Zn2", "space_group": "Cmcm", "property": "optical response and colour of a metal", "method": {"name": "r²SCAN", "program": "dft", "known_error": "In our tests on 21 metals, its reflectance near 633 nm missed the measured one by 4 percentage points in the median, but by 19 to 28 in copper, TiN and AuAl₂, and in an earlier test by 38 in VN."}, "notes": ["The spectrum is that of independent particles, without local fields or spin–orbit coupling. The free electrons' damping isn't calculated, but taken as 0.1 eV. The transitions between bands are smeared by 0.1 eV, and their lifetimes, which would smooth peaks and dips, are left out.", "A reflectance is a flat surface's at normal incidence, and the colour is that of its mirror reflection in daylight. They and ε are means over polarisations. The film is free-standing and has that mean ε, and the sunlight is AM1.5G. The sphere is far smaller than the wavelength, and a value for a range is a mean over photon energy. The dip is the lowest clear local minimum from 390 to 750 nm, and its place is only rough.", "The lowest plasmon is taken as the first energy at which ε₁ rises through zero with an ε₂ under 2, or under 5 if that zero is sharp. The strongest peak of energy loss can lie far higher. Over 8 eV ε₁ often grazes zero, so the plasmon can be many eV wide, and another zero could have counted. Its energy hasn't been tested against measurement."], "structure": {"cell": {"a": 3.627, "b": 26.795, "c": 5.221}, "sites": [["Ca", "4c", 0, 0.1413, 0.25], ["Y", "4c", 0, 0.7711, 0.25], ["Y", "4c", 0, 0.953, 0.25], ["Zn", "4c", 0, 0.3597, 0.25], ["Zn", "4c", 0, 0.5436, 0.25]], "relaxed_in": "r²SCAN", "starting_structure": "a calculated one from the Alexandria database"}, "values": {"unscreened_plasma_energy_of_free_electrons_eV": 2.95, "least_unscreened_plasma_energy_over_polarisations_eV": 1.88, "polarisation_of_plasmon_and_onset": "along a", "lowest_plasmon_eV": 12.1, "interband_onset_eV": null, "reflectance_percent": {"450 nm": 53, "550 nm": 50, "633 nm": 52, "650 nm": 53}, "permittivity_at_633_nm": {"ε1": -1.8, "ε2": 15}, "dip_in_reflectance": {"wavelength_nm": 500, "reflectance_percent": 48}, "interband_ε2": {"0.5 eV": 76, "0.75 eV": 47, "1 eV": 28, "1.25 eV": 19, "1.5 eV": 15, "2 eV": 14, "3 eV": 11, "5 eV": 4.0}, "plasmonic_quality_−ε1/ε2_at_633_nm": 0.12, "colour_CIELAB": {"L*": 76, "a*": 2, "b*": -2, "C*": 3}, "sunlight_absorbed_by_an_opaque_piece_percent": 43, "daylight_through_a_10_nm_film_percent": 31, "width_of_hyperbolic_range_eV": 0.0, "absorption_of_a_small_sphere_in_water_um2_per_um3": {"400 to 700 nm": 20, "700 to 1350 nm": 7.4}, "mean_interband_ε2_from_800_to_2500_nm": 34}, "ground_state": {"method": "r²SCAN", "program": "dft", "energy_above_hull_meV_per_atom": 73, "magnetic_order": "none"}, "notes_on_the_results": {"notes": ["The free electrons' plasma energy is 2.95 eV (3.9 along a, 1.9 along b and 2.7 along c). The plasmon is given for light polarised along a, where the crystal conducts best. With the transitions between bands, the lowest plasmon lies at 12.10 eV, where that polarisation's ε₁ rises through zero and ε₂, with the free electrons' part, is 0.26.", "For light polarised along a, the ε₂ of the transitions between bands is already over 1 at 0.3 eV, the lowest energy that is looked at, so no onset is given. A clear window, in which it stays under 1 just above the plasmon, is looked for only where the plasmon lies under 5 eV.", "At 633 nm, by axis, ε is −3.6 + 15i along a, −2.4 + 10i along b and 0.71 + 19i along c. Depending on the polarisation, it reflects 54% along a, 48% along b and 53% along c, a contrast of 6 points.", "The absorption of a small sphere of it in water has no strong, clear peak between 0.5 and 5 eV, but rises to 113 μm² per μm³ by 5 eV. The sphere's plasmon needs ε₁ near −3.5 and a small ε₂.", "From 1.44 eV to 2.04 eV, ε₁ is negative for one polarisation and positive for another, and that is the widest of several such stretches. But to count as hyperbolic it has to be larger in size than ε₂ in both, and no such range is 0.05 eV wide. Within that stretch it comes nearest at 1.64 eV, where ε is −1.0 + 18i along a, −5.6 + 14i along b and 6.3 + 16i along c."]}, "run_times": {"this_property": ["r²SCAN single point with independent-particle optics (10 atoms, 336 k-points, 168-point k-mesh for the optics, 159 bands, k·p interpolation between the k-points): 77 s on 4 vCPUs (AMD EPYC)."]}}